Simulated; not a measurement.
{"series": "On amorphous Al₂O₃ with 7.2 F per nm², one Al atom takes one Me₂amd after another", "what_changes": "their number", "about": "These values are gathered from the members' own records, and the series may have further members that aren't given here. A pair of members is compared in the methods that have both. The methods disagree on it if two put it in opposite orders, each by more than any stated margin, and it's otherwise too close to tell if one is within that margin. Signs are counted likewise. A percentage is null where the mean size is within the margin. Agreement between methods doesn't show that they're right.", "quantities": [{"quantity": "the energy to take up the last ligand from its acid, in eV", "methods_and_checks": ["A model of a step in thermal atomic layer etching. Materials and reagents are varied systematically, so this pair needn't be a known or workable etch. Each value is the energy of its equation's right side less the left, so a large positive one is a very unfavourable step. What isn't in square brackets is a gas. Each gas is the one written molecule, though some would condense or form dimers, as those of Al and Ga do strongly. Plane-wave PAW DFT, with no zero-point terms. Learned potentials proposed the structures, r²SCAN+rVV10 converged them, and any other method is a single point on those. RPBE has no dispersion term, so can put a state that dispersion binds, as it does a large adsorbed molecule, far too high. This sort missed our check against the temperatures at which chlorosilanes and TiCl₄ begin to etch fluoride powders, which tests only an order. Over 17 cases, the energy of an atom's whole removal from one flat face in r²SCAN+rVV10 put 28 of 38 like pairs (74%) in the measured order, where the mark was 75% and chance gives 50%. Those cases rest on seven slabs, and no other ligand or sort of surface was tested. With two or more ligands on the atom, one search alone can miss a far lower form. "], "members": [{"member": "1", "note": "[surface] + H(Me₂amd) → [Al with 1 Me₂amd] + HF. With 1 Me₂amd, the Al atom has moved 2.7 Å from its site. Me₂amd is N,N'-dimethylacetamidinate. The whole face can rebuild to a lower form. Its own record lists a doubt.", "r²SCAN+rVV10": -0.51, "HSE06-D3(BJ)": -0.53, "rev-vdW-DF2": -0.57, "RPBE": -0.01, "ωB97M-V": -0.67}, {"member": "2", "note": "[Al with 1 Me₂amd] + H(Me₂amd) → [Al with 2 Me₂amd] + HF. With 1 Me₂amd, the Al atom has moved 2.7 Å from its site. With 2 Me₂amd, the Al atom has moved 2.9 Å from its site. Me₂amd is N,N'-dimethylacetamidinate. The whole face can rebuild to a lower form. Its own record lists a doubt.", "r²SCAN+rVV10": 0.15, "HSE06-D3(BJ)": 0.03, "rev-vdW-DF2": 0.2, "RPBE": 1.17, "ωB97M-V": 0.05}, {"member": "3", "note": "[Al with 2 Me₂amd] + H(Me₂amd) → [Al with 3 Me₂amd] + HF. With 2 Me₂amd, the Al atom has moved 2.9 Å from its site. With 3 Me₂amd, the Al atom has moved 2.4 Å from its site, and is already partly removed. Me₂amd is N,N'-dimethylacetamidinate. The whole face can rebuild to a lower form. Its own record lists a doubt.", "r²SCAN+rVV10": 1.53, "HSE06-D3(BJ)": 1.26, "rev-vdW-DF2": 1.44, "RPBE": 2.34, "ωB97M-V": 1.52}], "agreement": {"margin": 0.03, "all methods but RPBE": {"on_each_member's_sign": {"agree": 2, "disagree": 0, "too_close_to_tell": 1}, "on_each_pair's_order": {"agree": 3, "disagree": 0}}, "all methods": {"on_each_member's_sign": {"agree": 1, "disagree": 0, "too_close_to_tell": 2}, "on_each_pair's_order": {"agree": 3, "disagree": 0}}, "HSE06-D3(BJ) against r²SCAN+rVV10": {"on_each_member's_sign": {"agree": 2, "disagree": 0, "too_close_to_tell": 1}, "on_each_pair's_order": {"agree": 3, "disagree": 0}, "mean_difference": -0.137, "mean_absolute_difference_as_percent_of_the_mean_size": 18.7, "mean_absolute_difference_in_changes_between_members_as_percent_of_their_mean_size": 12.3}, "rev-vdW-DF2 against r²SCAN+rVV10": {"on_each_member's_sign": {"agree": 3, "disagree": 0}, "on_each_pair's_order": {"agree": 3, "disagree": 0}, "mean_difference": -0.0333, "mean_absolute_difference_as_percent_of_the_mean_size": 9.1, "mean_absolute_difference_in_changes_between_members_as_percent_of_their_mean_size": 6.9}, "ωB97M-V against r²SCAN+rVV10": {"on_each_member's_sign": {"agree": 3, "disagree": 0}, "on_each_pair's_order": {"agree": 3, "disagree": 0}, "mean_difference": -0.09, "mean_absolute_difference_as_percent_of_the_mean_size": 12.3, "mean_absolute_difference_in_changes_between_members_as_percent_of_their_mean_size": 7.4}, "RPBE against r²SCAN+rVV10": {"on_each_member's_sign": {"agree": 2, "disagree": 0, "too_close_to_tell": 1}, "on_each_pair's_order": {"agree": 3, "disagree": 0}, "mean_difference": 0.777, "mean_absolute_difference_as_percent_of_the_mean_size": 106.4, "mean_absolute_difference_in_changes_between_members_as_percent_of_their_mean_size": 25.5}}}, {"quantity": "the energy for the atom to leave with its ligands, in eV", "methods_and_checks": ["A model of a step in thermal atomic layer etching. Materials and reagents are varied systematically, so this pair needn't be a known or workable etch. Each value is the energy of its equation's right side less the left, so a large positive one is a very unfavourable step. What isn't in square brackets is a gas. Each gas is the one written molecule, though some would condense or form dimers, as those of Al and Ga do strongly. Plane-wave PAW DFT, with no zero-point terms. Learned potentials proposed the structures, r²SCAN+rVV10 converged them, and any other method is a single point on those. RPBE has no dispersion term, so can put a state that dispersion binds, as it does a large adsorbed molecule, far too high. This sort missed our check against the temperatures at which chlorosilanes and TiCl₄ begin to etch fluoride powders, which tests only an order. Over 17 cases, the energy of an atom's whole removal from one flat face in r²SCAN+rVV10 put 28 of 38 like pairs (74%) in the measured order, where the mark was 75% and chance gives 50%. Those cases rest on seven slabs, and no other ligand or sort of surface was tested. With two or more ligands on the atom, one search alone can miss a far lower form. "], "members": [{"member": "1", "note": "[Al with 1 Me₂amd] → [vacancy] + AlF₂(Me₂amd). With 1 Me₂amd, the Al atom has moved 2.7 Å from its site. The whole face can rebuild to a lower form. Its own record lists a doubt.", "r²SCAN+rVV10": 3.41, "HSE06-D3(BJ)": 3.27, "rev-vdW-DF2": 2.98, "RPBE": 1.51, "ωB97M-V": 3.43}, {"member": "2", "note": "[Al with 2 Me₂amd] → [vacancy] + AlF(Me₂amd)₂. With 2 Me₂amd, the Al atom has moved 2.9 Å from its site. The whole face can rebuild to a lower form. Its own record lists a doubt.", "r²SCAN+rVV10": 3.88, "HSE06-D3(BJ)": 3.78, "rev-vdW-DF2": 3.38, "RPBE": 1.12, "ωB97M-V": 3.99}, {"member": "3", "note": "[Al with 3 Me₂amd] → [vacancy] + Al(Me₂amd)₃. With 3 Me₂amd, the Al atom has moved 2.4 Å from its site, and is already partly removed. The whole face can rebuild to a lower form. Its own record lists a doubt.", "r²SCAN+rVV10": 3.09, "HSE06-D3(BJ)": 3.19, "rev-vdW-DF2": 2.63, "RPBE": -0.2, "ωB97M-V": 3.2}], "agreement": {"margin": 0.03, "all methods but RPBE": {"on_each_member's_sign": {"agree": 3, "disagree": 0}, "on_each_pair's_order": {"agree": 3, "disagree": 0}}, "all methods": {"on_each_member's_sign": {"agree": 2, "disagree": 1}, "on_each_pair's_order": {"agree": 2, "disagree": 1}}, "HSE06-D3(BJ) against r²SCAN+rVV10": {"on_each_member's_sign": {"agree": 3, "disagree": 0}, "on_each_pair's_order": {"agree": 3, "disagree": 0}, "mean_difference": -0.0467, "mean_absolute_difference_as_percent_of_the_mean_size": 3.3, "mean_absolute_difference_in_changes_between_members_as_percent_of_their_mean_size": 30.4}, "rev-vdW-DF2 against r²SCAN+rVV10": {"on_each_member's_sign": {"agree": 3, "disagree": 0}, "on_each_pair's_order": {"agree": 3, "disagree": 0}, "mean_difference": -0.463, "mean_absolute_difference_as_percent_of_the_mean_size": 13.4, "mean_absolute_difference_in_changes_between_members_as_percent_of_their_mean_size": 8.9}, "ωB97M-V against r²SCAN+rVV10": {"on_each_member's_sign": {"agree": 3, "disagree": 0}, "on_each_pair's_order": {"agree": 3, "disagree": 0}, "mean_difference": 0.08, "mean_absolute_difference_as_percent_of_the_mean_size": 2.3, "mean_absolute_difference_in_changes_between_members_as_percent_of_their_mean_size": 11.4}, "RPBE against r²SCAN+rVV10": {"on_each_member's_sign": {"agree": 2, "disagree": 1}, "on_each_pair's_order": {"agree": 2, "disagree": 1}, "mean_difference": -2.65, "mean_absolute_difference_as_percent_of_the_mean_size": 76.6, "mean_absolute_difference_in_changes_between_members_as_percent_of_their_mean_size": 175.9}}}, {"quantity": "the energy of the whole removal from this site, in eV", "methods_and_checks": ["A model of a step in thermal atomic layer etching. Materials and reagents are varied systematically, so this pair needn't be a known or workable etch. Each value is the energy of its equation's right side less the left, so a large positive one is a very unfavourable step. What isn't in square brackets is a gas. Each gas is the one written molecule, though some would condense or form dimers, as those of Al and Ga do strongly. Plane-wave PAW DFT, with no zero-point terms. Learned potentials proposed the structures, r²SCAN+rVV10 converged them, and any other method is a single point on those. RPBE has no dispersion term, so can put a state that dispersion binds, as it does a large adsorbed molecule, far too high. This sort missed our check against the temperatures at which chlorosilanes and TiCl₄ begin to etch fluoride powders, which tests only an order. Over 17 cases, the energy of an atom's whole removal from one flat face in r²SCAN+rVV10 put 28 of 38 like pairs (74%) in the measured order, where the mark was 75% and chance gives 50%. Those cases rest on seven slabs, and no other ligand or sort of surface was tested. With two or more ligands on the atom, one search alone can miss a far lower form. "], "members": [{"member": "1", "note": "[surface] + H(Me₂amd) → [vacancy] + AlF₂(Me₂amd) + HF. The whole face can rebuild to a lower form. Its own record lists a doubt.", "r²SCAN+rVV10": 2.91, "HSE06-D3(BJ)": 2.73, "rev-vdW-DF2": 2.4, "RPBE": 1.5, "ωB97M-V": 2.76}, {"member": "2", "note": "[surface] + 2 H(Me₂amd) → [vacancy] + AlF(Me₂amd)₂ + 2 HF. The whole face can rebuild to a lower form. Its own record lists a doubt.", "r²SCAN+rVV10": 3.52, "HSE06-D3(BJ)": 3.28, "rev-vdW-DF2": 3.01, "RPBE": 2.28, "ωB97M-V": 3.37}, {"member": "3", "note": "[surface] + 3 H(Me₂amd) → [vacancy] + Al(Me₂amd)₃ + 3 HF. The whole face can rebuild to a lower form. Its own record lists a doubt.", "r²SCAN+rVV10": 4.26, "HSE06-D3(BJ)": 3.94, "rev-vdW-DF2": 3.69, "RPBE": 3.3, "ωB97M-V": 4.1}], "agreement": {"margin": 0.03, "all methods but RPBE": {"on_each_member's_sign": {"agree": 3, "disagree": 0}, "on_each_pair's_order": {"agree": 3, "disagree": 0}}, "all methods": {"on_each_member's_sign": {"agree": 3, "disagree": 0}, "on_each_pair's_order": {"agree": 3, "disagree": 0}}, "HSE06-D3(BJ) against r²SCAN+rVV10": {"on_each_member's_sign": {"agree": 3, "disagree": 0}, "on_each_pair's_order": {"agree": 3, "disagree": 0}, "mean_difference": -0.247, "mean_absolute_difference_as_percent_of_the_mean_size": 6.9, "mean_absolute_difference_in_changes_between_members_as_percent_of_their_mean_size": 10.4}, "rev-vdW-DF2 against r²SCAN+rVV10": {"on_each_member's_sign": {"agree": 3, "disagree": 0}, "on_each_pair's_order": {"agree": 3, "disagree": 0}, "mean_difference": -0.53, "mean_absolute_difference_as_percent_of_the_mean_size": 14.9, "mean_absolute_difference_in_changes_between_members_as_percent_of_their_mean_size": 4.4}, "ωB97M-V against r²SCAN+rVV10": {"on_each_member's_sign": {"agree": 3, "disagree": 0}, "on_each_pair's_order": {"agree": 3, "disagree": 0}, "mean_difference": -0.153, "mean_absolute_difference_as_percent_of_the_mean_size": 4.3, "mean_absolute_difference_in_changes_between_members_as_percent_of_their_mean_size": 0.7}, "RPBE against r²SCAN+rVV10": {"on_each_member's_sign": {"agree": 3, "disagree": 0}, "on_each_pair's_order": {"agree": 3, "disagree": 0}, "mean_difference": -1.2, "mean_absolute_difference_as_percent_of_the_mean_size": 33.8, "mean_absolute_difference_in_changes_between_members_as_percent_of_their_mean_size": 33.3}}}]}